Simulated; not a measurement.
{"formula": "Ta2NiSi", "space_group": "Amm2", "property": "relaxed structure and formation energy", "method": {"name": "r²SCAN", "program": "dft", "known_error": "On alloys and other crystals with few anions or none in our tests, it missed measured formation enthalpies by 0.05 eV per atom and volumes by 1.5% on average. Its competing phases and elements may have used any of our builds. Put on one zero, their energies agreed within 0.13 meV per atom in nine of ten, but about one magnetic run in fifty ended in another state."}, "notes": ["A learned potential took the relaxation's first steps, and DFT finished it. No distortion of lower symmetry was looked for, except any that an order of spins or orbitals brings, so the crystal may be unstable against one.", "The values with spin–orbit coupling rest on a further run, with no atom moved. All the others leave it out.", "The hull is built from a list of measured and predicted phases of these elements, in the same method. Most of those were relaxed by a learned potential and then loosely by DFT, which in a few left the potential's cell as it was.", "In our tests the cohesive energies of 22 transition metals missed by 0.4 eV per atom on average, and a compound carries its elements' errors in proportion.", "The states at the Fermi level are averaged over about 0.1 eV.", "A label such as Ta1 counts that element's sites, in the structure's order.", "The formation energy is relative to bcc Ta, ferromagnetic fcc Ni and diamond Si.", "Our list of phases has no other structure of this formula, so none was compared."], "values": {"formation_energy_eV_per_atom": -0.518, "energy_above_hull_meV_per_atom": 87, "cohesive_energy_eV_per_atom": 6.83, "band_gap_eV": 0.0, "states_at_fermi_level_per_eV_per_atom": 0.69, "unenhanced_sommerfeld_coefficient_mJ_per_K2_per_mol_of_atoms": 1.62, "density_g_per_cm3": 12.65, "volume_Å3_per_atom": 14.72, "magnetic_order": "none", "formation_energy_with_spin_orbit_eV_per_atom": -0.52, "band_gap_with_spin_orbit_eV": 0.0, "states_at_fermi_level_with_spin_orbit_per_eV_per_atom": 0.69, "dimensions_of_bonding": 3, "is_polar": true, "nearest_neighbours_Å": {"Ni–Si": 2.25, "Ta–Ni": 2.6}, "neighbours": {"Ta1": "3 Ni (1 at 2.60 and 2 at 2.79 Å), 4 Si at 2.62 Å and 10 Ta at 3.07 to 3.58 Å", "Ta2": "4 Ni at 2.60 Å, 3 Si (1 at 2.65 and 2 at 2.75 Å) and 10 Ta at 3.07 to 3.58 Å", "Ni": "2 Si at 2.25 Å (106° apart) and 7 Ta (5 at 2.60 and 2 at 2.79 Å)", "Si": "2 Ni at 2.25 Å (106° apart) and 7 Ta (4 at 2.62, 1 at 2.65 and 2 at 2.75 Å)"}, "shortest_distances_of_other_pairs_Å": {"Ni–Ni": 3.42, "Si–Si": 3.42}, "lowest_mixture_of_other_formulas": [{"formula": "TaNiSi", "space_group": "Pnma", "share_of_atoms": 0.5, "formation_energy_eV_per_atom": -0.715, "structure_is_from": "the Materials Project"}, {"formula": "Ta4NiSi", "space_group": "I422", "share_of_atoms": 0.5, "formation_energy_eV_per_atom": -0.495, "structure_is_from": "OQMD"}], "energy_above_that_mixture_meV_per_atom": 87}, "structure": {"cell": {"a": 3.585, "b": 3.418, "c": 9.61}, "sites": [["Ta", "2a", 0, 0, 0], ["Ta", "2b", 0.5, 0, 0.3115], ["Ni", "2a", 0, 0, 0.729], ["Si", "2b", 0.5, 0, 0.5878]], "relaxed_in": "r²SCAN", "before_relaxation": {"source": "a calculated one from the Alexandria database", "space_group": "Amm2", "cell": {"a": 3.617, "b": 3.428, "c": 9.69}, "sites": [["Ta", "2a", 0, 0, 0], ["Ta", "2b", 0.5, 0, 0.3133], ["Ni", "2a", 0, 0, 0.73], ["Si", "2b", 0.5, 0, 0.5883]]}}, "notes_on_the_results": {"notes": ["No lower state came from starting with parallel or opposed spins."]}, "run_times": {"relaxation_and_ground_state": ["The learned potential PET-OMat, first guess at the structure, which DFT may not use (4 atoms): 6 s on 4 vCPUs (Intel Xeon).", "r²SCAN single point, 10 runs: from 10 s (4 atoms, 560 k-points, light settings) to 64 s (8 atoms, 288 k-points, spin-polarised, light settings) on 4 vCPUs (Intel Xeon), summing to 5.4 min.", "r²SCAN relaxation (4 atoms, 648 k-points, 6 steps): 22 s on 4 vCPUs (Intel Xeon).", "r²SCAN relaxation (4 atoms, 3,528 k-points, 4 steps): 15 s on 16 vCPUs (Intel Xeon).", "r²SCAN single point with band energies (4 atoms, 756 k-points, bands at 576 k-points): 41 s on 4 vCPUs (Intel Xeon).", "r²SCAN single point with density of states (4 atoms, 2,304 k-points): 24 s on 4 vCPUs (Intel Xeon).", "r²SCAN+SOC single point with density of states (4 atoms, 2,304 k-points): 23 s on 16 vCPUs (Intel Xeon).", "Together these used 38 vCPU-minutes."]}}